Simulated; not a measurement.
{"formula": "La2(SeO3)3", "space_group": "Pnma", "property": "point defect", "of": {"defect": "Mg on La's site"}, "method": {"name": "r²SCAN supercell at one k-point, searched from several starting structures in PBEsol, corrected for its size, and set against HSE06's band edges", "program": "VASP 6.6.1, with our DFT code for the band edges and the permittivity, and pydefect 0.10.1 for the correction", "known_error": "Twenty-four acceptors' levels were 0.26 eV from measured ones on average, and mostly too deep, and localised holes were up to 0.8 eV too deep; formation energies were 0.5 eV off for Schottky and Frenkel pairs, nearly all in halides, and a like calculation of neutral oxygen vacancies was 0.8 eV off."}, "notes": ["Charges from +3 to −1 were calculated, in a supercell of 112 atoms whose images lie 11.1 Å apart. There, at one mean-value k-point, away from Γ, VASP relaxed 19 defect structures with PBEsol, and then, with r²SCAN, the best at each charge that the defect held. A relaxation stops, often at its first step in the second functional, once it is predicted to gain under 4 meV more in the first or 8 meV in the second, and that gain is counted. One that runs out of steps may have up to 50 meV left. The size correction (after Kumagai and Oba) uses a static permittivity of 11.0 to 12.3 by axis.", "The remaining notes are on the crystal's structure and ground state.", "The gap in r²SCAN is typically 20 to 30% too narrow, by our tests."], "caution": "Some of these results are doubtful; see the notes after them.", "values": {"host_band_gap_eV": 5.05, "stable_charges": [1, 0, -1], "further_charges_may_be_stable": true, "transition_levels": [{"charges": "+1/0", "above_valence_band_eV": null, "below_conduction_band_eV": null}, {"charges": "0/-1", "above_valence_band_eV": 1.11, "below_conduction_band_eV": 3.94, "kind": "hole localised at the defect"}], "formation_energy_with_fermi_level_at_valence_band_top_eV": {"+1": 1.73, "0": 2.42, "-1": 3.54}, "formation_energy_with_fermi_level_in_mid_gap_eV": 1.01, "growth_for_these_energies": {"favours_the_defect": "most", "chemical_potentials_from_elements_at_0_K_eV": {"Mg": -5.49, "La": -9.11}, "in_equilibrium_with": ["O₂ gas at 1000 K and 1 bar", "solid MgSeO₃ (structure by analogy)", "solid MgSe₂O₅ from the Materials Project"]}, "unpaired_electrons": {"+1": 0, "0": 1, "-1": 0}}, "structure": {"cell": {"a": 8.476, "b": 14.327, "c": 7.1}, "sites": [["La", "8d", 0.1987, 0.0639, 0.1813], ["Se", "4c", 0.4572, 0.25, 0.408], ["Se", "8d", 0.0478, 0.1245, 0.68], ["O", "4c", 0.1565, 0.25, 0.0682], ["O", "8d", 0.0572, 0.6557, 0.7618], ["O", "8d", 0.0745, 0.0403, 0.8508], ["O", "8d", 0.1149, 0.575, 0.413], ["O", "8d", 0.2004, 0.0974, 0.534]], "relaxed_in": "r²SCAN", "starting_structure": "a measured one from the Crystallography Open Database"}, "ground_state": {"method": "r²SCAN", "program": "our DFT code", "energy_above_hull_meV_per_atom": 0, "magnetic_order": "none"}, "notes_on_the_results": {"notes": ["Aligned by the mean electrostatic potential, HSE06's valence-band top lies 0.59 eV below r²SCAN's, and its conduction-band bottom 0.42 eV above r²SCAN's, whose gap is 4.04 eV with the supercell's settings. Unless it is said below, a deep level stays put while those edges move, so its depth changes by that edge's shift.", "The level (+1/0) isn't settled, since if the localised hole comes out too deep, it comes out too near the valence band. The crossing (+1/−1) doesn't depend on that, and lies 0.90 eV above the valence-band top. At the level (0/−1) the hole is localised on a pair of O that were 2.78 Å apart. Its energy is taken from the orbital that it empties, in the distorted cell with that orbital filled, since r²SCAN would spread it out, and moves with the valence-band top from r²SCAN to HSE06. In our tests holes that spread this far over their neighbours came out 0.2 to 0.3 eV too deep in a cell of the usual size.", "At a charge of −1, it has 6 O at 2.03 to 2.64 Å, where La had 10 O at 2.48 to 2.81 Å (of which 4 O are now 3.31 to 3.54 Å away), and lies 0.7 Å off the site, and one O atom has moved 0.9 Å towards the defect's site. At a charge of +1, it has 7 O at 2.08 to 2.61 Å, where La had 10 O at 2.48 to 2.81 Å (of which 3 O are now 3.26 to 3.50 Å away), and lies 0.6 Å off the site, and 2 O atoms have moved 1.1 to 1.4 Å off their sites, and two O have formed a bond of 1.44 Å. At a charge of 0 the defect has the localised hole. It is shared by two O, which close from 2.78 to 2.47 Å and hold 32% and 15% of its orbital.", "The following capture's numbers are only for information, and aren't settled, since the carrier is loosely trapped, and in GaN such a one's emission came out 0.8 eV too low. At a charge of 0 the defect can capture an electron from the conduction-band bottom, which frees 3.94 eV. The atoms then move, by 6.1 amu^½ Å in mass-weighted distance, and give 0.91 eV to phonons, so the emission peaks at 3.03 eV. Of that relaxation, 0.28 eV is the correction for the cell's size, mostly for the ions' polarisation beyond it. The motion and its forces are only those within the cell. By the forces that set off that motion, the phonons' mean energy is 50 meV, and so the Huang–Rhys factor is 18. That makes the band 0.50 eV wide at half its height in the cold, and 0.58 eV at 300 K. The two states' parabolas cross 2.5 eV up, which is the classical barrier to capture without light. Any error in HSE06's gap passes into these energies.", "Much of the conduction-band bottom lies on La, whose 4f levels r²SCAN misplaces, so the defect's levels are less sure than usual. Not every starting structure settled in the search for a distortion that traps a hole at a charge of −1, so a lower state at a charge of 0 may have been missed.", "These further numbers aren't settled. A state at a charge of +2 isn't counted, since this method can't put a further, loosely held hole on the same footing as the trapped first one. If it is counted, then by r²SCAN's own states, at +3, +2, +1, 0 and −1, without the trapped one, (+2/−1) lies 0.97 eV above the valence-band top. At a charge of 0 the search for a trapped hole found one that is bound by 1.14 eV, but its atoms hadn't come to rest. The distortion that traps the hole costs 1.14 eV, so that its light would peak at 2.77 eV.", "By this method a hole also traps itself in the perfect crystal, by 0.65 eV, so no more than the rest of its depth binds it to the defect.", "These numbers aren't settled, and are only for information. Counted from the valence-band top, the runs put the level (+1/0) at 0.69 eV.", "O₂ is taken as no richer than at 1000 K and 1 bar, and all else is at 0 K. With the Fermi level less than 1.52 eV below the conduction-band bottom its energy is below zero, so it would form until it had pushed the Fermi level back.", "The charge 0 is stable by only 0.21 eV, which is within this method's error, so it may not be stable at all. This Mg has no valence electron left to give once the defect's charge is −1, so at +1 the further holes are on the host's atoms. Only the nearest neighbours are listed, so longer bonds may be left out. HSE06 often makes so wide a gap too narrow, by a few tenths of an eV or, in the widest, by over 2 eV, so levels may lie further from one edge or both than is given, and one just inside the true gap may be missed. The edges' error also passes into the formation energies of charged states, and of those with a shallow or localised carrier.", "The remaining notes are on the crystal's structure and ground state.", "Learned potentials relaxed some other structures of this formula and put them higher, and DFT didn't calculate them, so one may still be lower."]}, "run_times": {"this_property": ["Our DFT code, r²SCAN single point (56 atoms, 12 k-points): 23 s on 4 vCPUs (AMD EPYC).", "Our DFT code, HSE06 single point with band energies (56 atoms, 8 k-points, bands at 1 k-point): 6.2 min on 32 vCPUs (AMD EPYC).", "Our DFT code, r²SCAN single point with band energies (56 atoms, 24 k-points, bands at 4 k-points): 18 s on 16 vCPUs (AMD EPYC).", "Our DFT code, r²SCAN DFPT Γ-point phonons, permittivity and Born charges with their ground state (56 atoms, 12 k-points, further k-points of its own for the field's response): 3.9 min on 16 vCPUs (AMD EPYC).", "pydefect, finite-size charge corrections, 36 runs: 2 to 5 s each on 4 vCPUs, summing to 95 s.", "Its runs, timed or not, include those on the perfect crystal, and any on an element, but not those behind its hull of competing phases."]}}